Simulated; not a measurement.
{"formula": "Fe2TiO5", "space_group": "P1", "property": "magnetic ground state among collinear orders", "method": {"name": "r²SCAN+U (U = 2.5 eV on Fe and 1.4 eV on Ti)", "program": "dft", "known_error": "On oxides and halides with a U in our tests, it told rightly whether a magnet has a net moment or is an antiferromagnet in 158 of 184, missed measured ordered moments by 0.3 μB on average, and gave an order to 10 of 11 that really have none. Its competing phases and elements may have used any of our builds. Put on one zero, their energies agreed within 0.13 meV per atom in nine of ten, but about one magnetic run in fifty ended in another state."}, "notes": ["The moments are spins alone, and a site's is that within a sphere whose radius is about 0.4 of its atom's shortest bond.", "A label such as Fe1 counts that element's sites, in the structure's order.", "In our tests on oxides, the gap in r²SCAN with a U missed measured ones by 0.5 eV on average, and was about as often too wide as too narrow."], "caution": "Some of these results are doubtful; see the notes after them.", "values": {"magnetic_order": "ferrimagnetic", "kind_of_order_is_decided_in_this_method": true, "net_moment_μB_per_formula_unit": 2.5, "magnetisation_T": 0.32, "site_moments_μB": {"Fe1": 3.88, "Fe2": 3.91, "Fe3": 3.87, "Fe4": -3.86, "Fe5": -3.85, "Fe6": -3.83, "Fe7": 3.89, "Fe8": 3.91, "Ti1": 0.05, "Ti3": 0.04, "O1": 0.16, "O2": -0.03, "O4": 0.07, "O5": 0.05, "O6": 0.1, "O7": -0.05, "O10": 0.13, "O11": -0.06, "O12": 0.04, "O13": 0.14, "O14": 0.08, "O16": 0.09, "O17": 0.07, "O18": 0.08, "O19": 0.18}, "list_of_orders": [{"order": "the ground state's order (spins opposed in none of the Fe1–Fe8 pairs at 2.98 Å, all of the Fe2–Fe5 pairs at 3.11 Å, all of the Fe5–Fe7 pairs at 3.22 Å, all of the Fe1–Fe6 pairs at 3.71 Å, all of the Fe3–Fe6 pairs at 3.72 Å and all of the Fe2–Fe5 pairs at 3.73 Å)", "energy_meV_per_magnetic_atom": -133}, {"order": "spins opposed in none of the Fe1–Fe8 pairs at 2.98 Å, all of the Fe2–Fe5 pairs at 3.11 Å, none of the Fe5–Fe7 pairs at 3.22 Å, all of the Fe1–Fe6 pairs at 3.71 Å, all of the Fe3–Fe6 pairs at 3.72 Å and all of the Fe2–Fe5 pairs at 3.73 Å", "energy_meV_per_magnetic_atom": -133}, {"order": "spins opposed in all of the Fe1–Fe8 pairs at 2.98 Å, all of the Fe2–Fe5 pairs at 3.11 Å, all of the Fe5–Fe7 pairs at 3.22 Å, all of the Fe1–Fe6 pairs at 3.71 Å, all of the Fe3–Fe6 pairs at 3.72 Å and all of the Fe2–Fe5 pairs at 3.73 Å", "energy_meV_per_magnetic_atom": -133}, {"order": "parallel spins", "energy_meV_per_magnetic_atom": 0}]}, "structure": {"cell": {"a": 5.257, "b": 7.445, "c": 10.004, "alpha": 89.92, "beta": 89.84, "gamma": 69.52}, "sites": [["Fe", "1a", 0, 0, 0], ["Fe", "1a", 0.0124, 0.3361, 0.1854], ["Fe", "1a", 0.0046, 1.0028, 0.3667], ["Fe", "1a", 0.0892, 0.3644, 0.8727], ["Fe", "1a", 0.5, 0.5021, 0.367], ["Fe", "1a", 0.518, 0.8389, 0.1834], ["Fe", "1a", 0.574, 0.5273, 0.6876], ["Fe", "1a", 0.5897, 0.8642, 0.8742], ["Ti", "1a", 0.0756, 0.0268, 0.6883], ["Ti", "1a", 0.0949, 0.3677, 0.4966], ["Ti", "1a", 0.4982, 0.4996, 0.9972], ["Ti", "1a", 0.594, 0.8651, 0.4953], ["O", "1a", 0.1574, 0.0494, 0.1849], ["O", "1a", 0.2176, 0.4096, 0.3215], ["O", "1a", 0.233, 0.4084, 0.0524], ["O", "1a", 0.2574, 0.0872, 0.8553], ["O", "1a", 0.2688, 0.0908, 0.5105], ["O", "1a", 0.3331, 0.772, 0.0053], ["O", "1a", 0.3419, 0.7806, 0.3713], ["O", "1a", 0.3651, 0.454, 0.5505], ["O", "1a", 0.3689, 0.4577, 0.8213], ["O", "1a", 0.424, 0.8175, 0.6775], ["O", "1a", 0.6498, 0.5503, 0.1823], ["O", "1a", 0.7247, 0.9058, 0.3232], ["O", "1a", 0.7211, 0.9084, 0.0505], ["O", "1a", 0.7553, 0.585, 0.8578], ["O", "1a", 0.7727, 0.5926, 0.5143], ["O", "1a", 0.8307, 0.2818, 0.0064], ["O", "1a", 0.8384, 0.2823, 0.3678], ["O", "1a", 0.8636, 0.9593, 0.5532], ["O", "1a", 0.8718, 0.9573, 0.8132], ["O", "1a", 0.9373, 0.306, 0.678]], "relaxed_in": "r²SCAN+U (U = 2.5 eV on Fe and 1.4 eV on Ti)", "starting_structure": "a calculated one from the Materials Project"}, "ground_state": {"method": "r²SCAN+U", "program": "dft", "energy_above_hull_meV_per_atom": 25}, "notes_on_the_results": {"notes": ["By their coarse meshes of k-points, the list's energies can be several meV off.", "Another structure of this formula, one from the Materials Project in space group Cmc2_1, lies 6 meV per atom below the crystal.", "Spins are parallel out to 3.08 Å, and opposed in all of the Fe2–Fe5 pairs at 3.12 Å and in all of the Fe6–Fe8 pairs at 3.13 Å. The pairs that O bridges at over 140° are Fe–O–Fe at 3.65 to 3.74 Å (145 to 151°), all opposed.", "This is the lowest state found from 56 collinear starts. The list's distances and energies, per Fe, are from rougher runs with fewer k-points, on the structure relaxed from parallel spins. With the two compared states relaxed and with the full k-points, this state lies 141 meV per Fe below parallel spins. The list leaves out further states, from −131 up."]}}